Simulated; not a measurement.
{"formula": "Zn2CrO4", "space_group": "Imma", "property": "magnetic ground state among collinear orders", "method": {"name": "r²SCAN+U (U = 1 eV on Cr)", "program": "dft", "known_error": "On oxides and halides with a U in our tests, it told rightly whether a magnet has a net moment or is an antiferromagnet in 158 of 184, missed measured ordered moments by 0.3 μB on average, and gave an order to 10 of 11 that really have none. Its competing phases and elements may have used one too. Put on one zero, their energies agreed within 0.13 meV per atom in nine of ten, but about one magnetic run in fifty ended in another state."}, "notes": ["The moments are spins alone, and a site's is that within a sphere whose radius is about 0.4 of its atom's shortest bond.", "A label such as Zn1 counts that element's sites, in the structure's order.", "The polarisation is averaged over about 0.1 eV."], "caution": "Some of these results are doubtful; see the notes after them.", "structure": {"cell": {"a": 5.827, "b": 5.881, "c": 8.493}, "sites": [["Zn", "4c", 0.25, 0.25, 0.25], ["Zn", "4e", 0, 0.25, 0.6356], ["Cr", "4a", 0, 0, 0], ["O", "8h", 0, 0.0121, 0.223], ["O", "8i", 0.2236, 0.25, 0.999]], "relaxed_in": "r²SCAN+U (U = 1 eV on Cr)", "starting_structure": "a calculated one from the Alexandria database"}, "values": {"magnetic_order": "ferromagnetic", "kind_of_order_is_decided_in_this_method": true, "net_moment_μB_per_formula_unit": 2.0, "magnetisation_T": 0.32, "site_moments_μB": {"Zn1": -0.04, "Cr": 1.91, "O1": -0.12}, "spin_polarisation_at_fermi_level_percent": 100, "whole_band_gap_of_the_insulating_spin_eV": 3.09, "list_of_orders": [{"order": "parallel spins", "energy_meV_per_magnetic_atom": 0}, {"order": "spins opposed in none of the Cr–Cr pairs at 2.94 Å, half at 5.15 Å and all at 5.83 Å", "energy_meV_per_magnetic_atom": 14.9}, {"order": "spins opposed in half of the Cr–Cr pairs at 2.94 Å, none at 5.15 Å and none at 5.83 Å", "energy_meV_per_magnetic_atom": 15.6}, {"order": "spins opposed in half of the Cr–Cr pairs at 2.94 Å, half at 5.15 Å and all at 5.83 Å", "energy_meV_per_magnetic_atom": 18.0}, {"order": "spins opposed in all of the Cr–Cr pairs at 2.94 Å, half at 5.15 Å and all at 5.83 Å", "energy_meV_per_magnetic_atom": 25}]}, "ground_state": {"method": "r²SCAN+U", "program": "dft", "energy_above_hull_meV_per_atom": 64}, "notes_on_the_results": {"notes": ["By their coarse meshes of k-points, the list's energies can be several meV off.", "This is the lowest state found from 15 collinear starts. The list's distances and energies, per Cr, are from rougher runs with fewer k-points, on the structure relaxed from parallel spins. With the two compared states relaxed and with the full k-points, the best other state lies 14.5 meV per Cr higher. The list leaves out further states, from +19.5 up.", "The electrons with a U may settle in several states, and this is the lowest that a search found in this cell.", "It is a half-metal, with its gap in the minority spin.", "The crystal comes out as a metal with its U, which suits insulators: a U favours moments, and an order of charges or orbitals that would open a gap can be missed."]}}